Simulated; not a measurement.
{"formula": "MnHfV2O6", "space_group": "P1", "property": "magnetic ground state among collinear orders", "method": {"name": "r²SCAN+U (U = 1.7 eV on Mn and 1 eV on V)", "program": "dft", "known_error": "On oxides and halides with a U in our tests, it told rightly whether a magnet has a net moment or is an antiferromagnet in 158 of 184, missed measured ordered moments by 0.3 μB on average, and gave an order to 10 of 11 that really have none. Its competing phases and elements may have used any of our builds. Put on one zero, their energies agreed within 0.13 meV per atom in nine of ten, but about one magnetic run in fifty ended in another state."}, "notes": ["The moments are spins alone, and a site's is that within a sphere whose radius is about 0.4 of its atom's shortest bond.", "A label such as V1 counts that element's sites, in the structure's order.", "The values with spin–orbit coupling rest on a further run, with no atom moved and the spins started along c. All the others leave it out.", "In our tests on oxides, the gap in r²SCAN with a U missed measured ones by 0.5 eV on average, and was about as often too wide as too narrow."], "caution": "Some of these results are doubtful; see the notes after them.", "values": {"magnetic_order": "ferrimagnetic", "kind_of_order_is_decided_in_this_method": true, "net_moment_μB_per_formula_unit": 1.0, "magnetisation_T": 0.11, "site_moments_μB": {"Mn": 4.15, "V1": -1.54, "V2": -1.48, "O4": 0.04}, "with_spin_orbit": {"sizes_of_spin_moments_μB": {"Mn": 4.15, "V": 1.51}, "net_spin_moment_μB_per_formula_unit": 1.0}, "without_it_on_the_same_k_points": {"sizes_of_spin_moments_μB": {"Mn": 4.15, "V": 1.51}, "net_spin_moment_μB_per_formula_unit": 1.0}, "list_of_orders": [{"order": "the ground state's order (spins opposed in all of the Mn–V2 pairs at 3.00 Å, all of the Mn–V1 pairs at 3.09 Å, none of the V1–V2 pairs at 3.78 Å, none at 3.80 Å and none at 3.83 Å)", "energy_meV_per_magnetic_atom": -27}, {"order": "spins opposed in none of the Mn–V2 pairs at 3.00 Å, all of the Mn–V1 pairs at 3.09 Å, none of the V1–V2 pairs at 3.78 Å, all at 3.80 Å and half at 3.83 Å", "energy_meV_per_magnetic_atom": -17.2}, {"order": "spins opposed in all of the Mn–V2 pairs at 3.00 Å, half of the Mn–V1 pairs at 3.09 Å, none of the V1–V2 pairs at 3.78 Å, none at 3.80 Å and half at 3.83 Å", "energy_meV_per_magnetic_atom": -15.8}, {"order": "spins opposed in none of the Mn–V2 pairs at 3.00 Å, all of the Mn–V1 pairs at 3.09 Å, all of the V1–V2 pairs at 3.78 Å, all at 3.80 Å and all at 3.83 Å", "energy_meV_per_magnetic_atom": -0.2}, {"order": "parallel spins", "energy_meV_per_magnetic_atom": 0}]}, "structure": {"cell": {"a": 5.21, "b": 5.227, "c": 5.527, "alpha": 89.37, "beta": 117.92, "gamma": 119.78}, "sites": [["Mn", "1a", 0, 0, 0], ["Hf", "1a", 0.9949, 0.4933, 0.4792], ["V", "1a", 0.5768, 0.2874, 0.859], ["V", "1a", 0.5778, 0.7906, 0.3597], ["O", "1a", 0.0712, 0.4104, 0.1486], ["O", "1a", 0.0904, 0.18, 0.646], ["O", "1a", 0.4666, 0.8913, 0.6401], ["O", "1a", 0.495, 0.0734, 0.1541], ["O", "1a", 0.7406, 0.6648, 0.1589], ["O", "1a", 0.742, 0.5577, 0.6405]], "relaxed_in": "r²SCAN+U (U = 1.7 eV on Mn and 1 eV on V)", "starting_structure": "a calculated one from the Alexandria database"}, "ground_state": {"method": "r²SCAN+U", "program": "dft", "energy_above_hull_meV_per_atom": 80}, "notes_on_the_results": {"notes": ["By their coarse meshes of k-points, the list's energies can be several meV off.", "Spins are opposed in all of the Mn–V2 pairs at 2.99 Å and in all of the Mn–V1 pairs at 3.06 Å. The pairs that O bridges at over 140° are V–O–V at 3.77 Å (141°) and 3.84 Å (140 to 141°), all parallel.", "This is the lowest state found from 32 collinear starts. The list's distances and energies, per Mn or V atom, are from rougher runs with fewer k-points, on the structure relaxed from parallel spins. With the two compared states relaxed and with the full k-points, this state lies 29 meV per Mn or V atom below parallel spins. The list leaves out further states, from −15.4 up.", "The electrons with a U may settle in several states, and this is the lowest that a search found in this cell."]}}